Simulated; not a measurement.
{"formula": "Pu3SnC", "space_group": "Pm-3m", "property": "orbital make-up of the electronic states", "method": {"name": "r²SCAN, with Löwdin's projections of the states", "program": "our DFT code", "known_error": "In our tests on 61 crystals, our DFT code and VASP agreed within 0.05 eV on a centre and 1 point on a share nine times in ten, but another choice of orbitals often changes a share by 10 to 60% of itself, and typically moves a centre by 0.1 eV, or by 0.3 for an early metal's d and 0.7 for a metal's p."}, "notes": ["Our DFT code projects the states on free atoms' orbitals, made orthogonal by Löwdin's method, and our own script averages over energy, so counts and shares are approximate.", "A shell's centre is the mean energy of the middle 80% of its filled states, over all its element's atoms, and its marks are the means around their 10% and 90% points. Its count includes its share of the bonds, so a formally empty shell has one too.", "Energies are from the Fermi level, and states are counted down to −12 eV, or −17 for Pu 6d, Sn 5s, Sn 5p and C 2p. A shell may have gaps between its marks, so its centre is a mean and needn't be a level. Weight in a distant band can pull a mark far out, and the centre too.", "In reality the 5f states of Pu are much changed by spin–orbit coupling and by correlation, which are left out, so their figures are only a rough guide.", "Densities of states are of both spins, and are converged to about 5%, except beside narrow peaks and in dips. Those at the Fermi level are averaged over about 0.1 eV, so beside a steep edge they take in its tail.", "The rest of the states lies in shells that aren't named, such as most elements' outer s, or in no orbital, as between the atoms. Most metals' empty p shells aren't projected on, so their neighbours' counts and shares take in part of that weight.", "The d shell of Pu is wide enough to take in part of the neighbours' states, so its weight in the filled states and at the Fermi level can be too high.", "These states are calculated without spin–orbit coupling, which would split Sn 5p.", "The remaining notes are on the crystal's structure and ground state.", "A partly filled 5f shell has several states in r²SCAN, and a calculation can end in one that is up to 0.1 eV per atom above the lowest, with another gap and another ranking of the magnetic orders. In our tests, r²SCAN's volumes for metals with moments on plutonium ran from 6% too small to 10% too large.", "The ground state's moments on plutonium are the spins alone, without the orbital moments that spin–orbit coupling brings. The real moments on plutonium, and their order, may be quite different, and in many such metals they vanish.", "DFT can miss strong correlation in the 5f bands of plutonium, so the real states at the Fermi level may be quite different.", "r²SCAN can give a metal moments that are too large, or that the real one lacks, and can choose the wrong order."], "caution": "The crystal's structure or ground state is in some doubt; see the notes after the results.", "structure": {"cell": {"a": 4.914}, "sites": [["Pu", "3c", 0, 0.5, 0.5], ["Sn", "1a", 0, 0, 0], ["C", "1b", 0.5, 0.5, 0.5]], "relaxed_in": "r²SCAN", "starting_structure": "a calculated one from the Open Quantum Materials Database"}, "values": {"filled_shells": {"Pu 6d": {"electrons_per_atom": 2.1, "centre_eV": null, "lower_mark_eV": null, "upper_mark_eV": -1.1}, "Pu 5f": {"electrons_per_atom": 5.3, "centre_eV": -1.28, "lower_mark_eV": -2.2, "upper_mark_eV": -0.6}, "Sn 5s": {"electrons_per_atom": 1.1, "centre_eV": -7.33, "lower_mark_eV": -7.8, "upper_mark_eV": -6.2}, "Sn 5p": {"electrons_per_atom": 2.6, "centre_eV": -2.0, "lower_mark_eV": -3.3, "upper_mark_eV": -1.2}, "C 2p": {"electrons_per_atom": 2.9, "centre_eV": -2.66, "lower_mark_eV": -4.1, "upper_mark_eV": -1.1}}, "states_at_the_fermi_level_per_eV_per_atom": 1.11, "mean_states_per_eV_per_atom_in_ranges_from_the_fermi_level": {"−1.5 to 0 eV": 1.95, "−0.3 to 0 eV": 0.67, "0 to 0.3 eV": 1.8, "0 to 1.5 eV": 1.37}, "shares_at_the_fermi_level_percent": {"Pu 5f": 86, "Pu 6d": 9, "Sn 5p": 3, "the rest": 1}, "states_at_the_fermi_level_per_eV_per_atom_of_its_element": {"Pu 6d": 0.18, "Pu 5f": 1.6, "Sn 5s": 0.002, "Sn 5p": 0.17, "C 2p": 0.025}}, "ground_state": {"method": "r²SCAN", "program": "our DFT code", "energy_above_hull_meV_per_atom": 0, "magnetic_order": "ferromagnetic"}, "notes_on_the_results": {"notes": ["Part of Pu 6d lies far down, among the s bands, which pull its lower mark down to −8.1 eV, and can pull its centre too, which comes out at −2.78 eV, so neither is given as a value.", "Within 1.5 eV of the Fermi level the density of states, per eV and atom and averaged over about 0.1 eV, is highest (4.78) at −1.20 eV. It stays above half of that from −1.48 to −0.83 eV. Within 1.5 eV of the Fermi level it is lowest (0.069) at −0.35 eV.", "The remaining notes are on the crystal's structure and ground state.", "Spin–orbit coupling takes the ground state's density of states at the Fermi level from 1.11 to 1.40 per eV per atom. So large a change may come from a sharp peak, and is then unreliable."]}, "run_times": {"this_property": ["Our DFT code, r²SCAN single point with density of states (5 atoms, 7×7×7 k-mesh, 14×14×14 k-mesh for the density of states, spin-polarised): 42 s on 4 vCPUs (Intel Xeon)."]}}